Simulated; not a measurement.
{"formula": "AgTa2S4", "space_group": "P-3m1", "property": "one free layer's structure and bands, and the energy to peel it off the crystal", "method": {"name": "r²SCAN+rVV10", "program": "dft", "known_error": "In our tests its exfoliation energies lay within the wide scatter of measurements for three crystals and 35% under the one measurement for a fourth, and of gapless layers only graphene has been compared, whose work function it put 0.3 eV too low."}, "notes": ["The layer's values leave out spin–orbit coupling.", "The shortest contact between the crystal's layers is S–S.", "The layer was relaxed with about 14 Å of vacuum between its images, keeping its symmetry, and wasn't tested for distortions or unstable vibrations. Its cell is converged to about 0.3% by its stress, with any steps made between relaxations in fixed cells.", "The space group and the ground state are the bulk crystal's, as are the sizes of the errors in the later notes, though their warnings about the method hold for the layer too."], "caution": "The crystal's structure or ground state is in some doubt; see the notes after the results.", "values": {"exfoliation_energy_meV_per_Å2": 26.3, "exfoliation_energy_meV_per_atom": 37, "layer_band_gap_eV": 0.0, "layer_states_at_fermi_level_per_eV_per_atom": 0.31, "layer_work_function_eV": 5.81, "layer_magnetic_order": "none", "layer_thickness_between_outermost_nuclei_Å": 10.09, "layer_strain_when_freed_percent": 0.0, "layer_spacing_in_the_crystal_Å": 13.03, "shortest_contact_between_layers_Å": 3.51}, "structure": {"free_layer": {"layer_group_in_its_standard_setting": "p-3m1", "cell": {"a": 3.358, "b": 3.358, "gamma": 120.0}, "columns": ["element", "x", "y", "height_Å"], "atoms": [["Ag", 0.0, 0.0, 0.0], ["Ta", 0.0, 0.0, -3.541], ["Ta", 0.0, 0.0, 3.541], ["S", 0.3333, 0.6667, -5.047], ["S", 0.3333, 0.6667, -1.972], ["S", 0.6667, 0.3333, 1.972], ["S", 0.6667, 0.3333, 5.047]], "relaxed_in": "r²SCAN+rVV10"}, "bulk_crystal": {"cell": {"a": 3.358, "c": 13.026}, "sites": [["Ag", "1a", 0, 0, 0], ["Ta", "2c", 0, 0, 0.2721], ["S", "2d", "1/3", "2/3", 0.1515], ["S", "2d", "1/3", "2/3", 0.3875]], "relaxed_in": "r²SCAN+rVV10", "starting_structure": "a calculated one from the Materials Project"}}, "ground_state": {"method": "r²SCAN+rVV10", "program": "dft", "energy_above_hull_meV_per_atom": 48, "magnetic_order": "none"}, "notes_on_the_results": {"notes": ["The remaining notes are on the crystal's structure and ground state.", "Another structure of this formula, one built by analogy with a form of AgNb₂S₄, in space group P3m1, lies 24 meV per atom below the crystal."]}, "run_times": {"this_property": ["r²SCAN+rVV10 single point, 7 runs (7 atoms): from 7 s to 19 s (both of those: 1,445 k-points) on 16 vCPUs, summing to 82 s.", "r²SCAN+rVV10 single point, 2 runs (7 atoms, 289 k-points, cell with vacuum): 15 to 16 s each on 4 vCPUs (Intel Xeon).", "r²SCAN+rVV10 relaxation in a fixed cell, 2 runs (7 atoms, 289 k-points, cell with vacuum): 8 s (3 steps) and 11 s (4 steps) on 16 vCPUs (Intel Xeon).", "r²SCAN+rVV10 single point with band energies (7 atoms, 289 k-points, bands at 131 k-points, cell with vacuum): 7 s on 16 vCPUs (Intel Xeon).", "Together these used 31 vCPU-minutes."]}}